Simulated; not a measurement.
{"formula": "V5Mn4Co", "space_group": "P4/mmm", "property": "magnetic ground state among collinear orders", "method": {"name": "r²SCAN", "program": "dft", "known_error": "On metals of V to Ni other than oxides and halides in our tests, it told rightly whether a magnet has a net moment or is an antiferromagnet in 82 of 96, made strong magnets' net moments 14% too large on average, and gave moments to 13 of 22 that have no magnetic order. Its competing phases and elements may have used any of our builds. Put on one zero, their energies agreed within 0.13 meV per atom in nine of ten, but about one magnetic run in fifty ended in another state."}, "notes": ["The moments are spins alone, and a site's is that within a sphere whose radius is about 0.4 of its atom's shortest bond.", "A label such as V1 counts that element's sites, in the structure's order.", "The polarisation is averaged over about 0.1 eV.", "Moments that are too large can reverse the polarisation's sign, as they do in iron.", "r²SCAN puts the magnetic metals Cr, Fe and Co too low in energy beside many of their compounds, so one that has been made can seem unstable, most of all where that element is among its competing phases.", "In our tests r²SCAN made most magnetic metals' net moments too large, a few by over half. A weak moment can be several times too large, and even a large one may not be real.", "r²SCAN's large moments on V made several metals' volumes over 5% too large in our tests."], "caution": "Some of these results are doubtful; see the notes after them.", "structure": {"cell": {"a": 2.966, "c": 14.626}, "sites": [["V", "1a", 0, 0, 0], ["V", "2g", 0, 0, 0.2031], ["V", "2g", 0, 0, 0.4049], ["Mn", "2h", 0.5, 0.5, 0.1013], ["Mn", "2h", 0.5, 0.5, 0.303], ["Co", "1d", 0.5, 0.5, 0.5]], "relaxed_in": "r²SCAN", "starting_structure": "a calculated one from the Alexandria database"}, "values": {"magnetic_order": "ferrimagnetic", "kind_of_order_is_decided_in_this_method": true, "net_moment_μB_per_formula_unit": 1.05, "magnetisation_T": 0.095, "site_moments_μB": {"V1": 1.93, "V2": 1.88, "V3": 1.35, "Mn1": -2.6, "Mn2": -2.55, "Co": 1.21}, "spin_polarisation_at_fermi_level_percent": 9, "list_of_orders": [{"order": "the ground state's order (spins opposed in none of the Co–V3 pairs at 2.52 Å, all of the Mn2–V2 pairs at 2.56 Å and none of the Co–Co pairs at 2.97 Å)", "energy_meV_per_magnetic_atom": 0}, {"order": "Mn and Co opposed to V (spins opposed in all of the Co–V3 pairs at 2.52 Å, all of the Mn2–V2 pairs at 2.56 Å and none of the Co–Co pairs at 2.97 Å) (1.8 μB on Co)", "energy_meV_per_magnetic_atom": 25}, {"order": "spins opposed in half of the Co–V3 pairs at 2.52 Å, all of the Mn2–V2 pairs at 2.56 Å and none of the Co–Co pairs at 2.97 Å (1.1 to 1.8 μB on only 4/5 of the V and 1.6 μB on Co)", "energy_meV_per_magnetic_atom": 84}]}, "ground_state": {"method": "r²SCAN", "program": "dft", "energy_above_hull_meV_per_atom": 36}, "notes_on_the_results": {"notes": ["By their coarse meshes of k-points, the list's energies can be several meV off.", "Spins are parallel out to 2.52 Å, and opposed in all of the Mn2–V2 pairs at 2.56 Å and in all of the Mn1–V1 pairs at 2.57 Å.", "This is the lowest state found from 95 collinear starts. The list's distances and energies, per V or Mn or Co atom, are from rougher runs with fewer k-points, on the structure relaxed from parallel spins. Some spins of a parallel start turned over by themselves, so there is no relaxed parallel state to compare with. The list leaves out further states, from +137 up."]}}